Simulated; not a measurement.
{"formula": "VTe2", "space_group": "C2/m", "property": "phonon spectrum", "method": {"name": "harmonic phonons by finite displacements in r²SCAN+rVV10", "program": "Our DFT code for the forces and phonopy 4.13 for the interpolation, with our own scripts for the force constants and sums", "known_error": "In our tests of r²SCAN, 11 of 136 crystals with a measured structure had an imaginary mode, and in 7 crystals whose lowest mode was at 20i to 73i cm⁻¹, VASP's lay within 9 cm⁻¹ of it."}, "notes": ["The force constants are from frozen waves at 6 distinct wavevectors, on a superlattice that is at least 7 Å across.", "The electrons are smeared by 0.15 eV, which weakens any anomaly that comes from the Fermi surface.", "The zone's boundary is listed only where a wave doubles the cell.", "The k-points can move a metal's low modes far: in our tests a denser mesh raised one by half in one metal, and made a large imaginary one real in another.", "The dispersion's lines are in the reciprocal axes of the conventional cell, and run from Γ up to the wave that doubles the primitive cell. A point with * is interpolated, which is least sure for the lowest branches, and can make a real mode imaginary. On a superlattice under 10 Å across, a low mode with * can be off by half or more, as one was in our test of HfVGe.", "A negative frequency is an imaginary one.", "Wavevectors q are in the reciprocal axes of the conventional cell.", "The values leave out spin–orbit coupling.", "The remaining notes are on the crystal's structure and ground state.", "A real form can lie above another if it is made at high pressure or temperature. DFT can also misrank two forms, as r²SCAN puts rutile above anatase, and hcp Co above bcc.", "r²SCAN+rVV10 can give a metal moments that are too large, or that the real one lacks, and can choose the wrong order.", "r²SCAN's large moments on V made several metals' volumes over 5% too large in our tests."], "caution": "Some of these results are doubtful; see the notes after them.", "structure": {"cell": {"a": 14.315, "b": 3.788, "c": 9.068, "beta": 108.31}, "sites": [["V", "2a", 0, 0, 0], ["V", "4i", 0.3516, 0, 0.6945], ["Te", "4i", 0.0158, 0, 0.3064], ["Te", "4i", 0.2957, 0, 0.3734], ["Te", "4i", 0.3583, 0, 0.9842]], "relaxed_in": "r²SCAN+rVV10", "starting_structure": "a calculated one from the Materials Project"}, "values": {"has_imaginary_modes": true, "most_imaginary_frequency_cm-1": -97, "most_imaginary_at": "q = (1/2, 1/2, 1/2)", "highest_frequency_cm-1": 278, "optical_frequencies_at_gamma_cm-1": [54, 66, 66, 71, 79, 92, 99, 103, 106, 107, 120, 123, 131, 132, 146, 193, 195, 206, 210, 224, 239, 243, 260, 275], "frequencies_at_zone_boundary_cm-1": {"q = (1/2, 1/2, 1/2)": [-97, -92, 72, 74, 77, 86, 91, 94, 99, 102, 102, 109, 116, 117, 120, 126, 130, 136, 179, 194, 195, 200, 200, 206, 238, 258, 270], "q = (1/2, 1/2, 0)": [-96, -91, 71, 71, 74, 81, 82, 91, 100, 102, 103, 111, 116, 117, 123, 126, 133, 139, 179, 193, 198, 199, 204, 205, 238, 260, 271], "q = (1, 0, 1/2)": [25, 26, 45, 61, 70, 77, 80, 84, 96, 98, 101, 104, 106, 112, 118, 125, 132, 134, 191, 193, 205, 208, 224, 234, 240, 256, 278], "q = (0, 0, 1/2)": [28, 30, 34, 39, 56, 61, 74, 82, 101, 102, 103, 106, 108, 116, 120, 127, 131, 145, 194, 195, 206, 210, 220, 224, 249, 265, 273], "q = (1, 0, 0)": [37, 41, 44, 46, 51, 60, 86, 87, 99, 100, 102, 102, 105, 113, 117, 126, 129, 142, 193, 195, 204, 209, 218, 222, 248, 265, 275]}, "dispersion_cm-1": {"(ζ, 0, 0)": {"ζ = 0": [0, 0, 0, 54, 66, 66, 71, 79, 92, 99, 103, 106, 107, 120, 123, 131, 132, 146, 193, 195, 206, 210, 224, 239, 243, 260, 275], "ζ = 1/2*": [20, 25, 32, 49, 57, 68, 81, 81, 94, 99, 103, 104, 106, 116, 122, 127, 133, 144, 193, 194, 205, 209, 220, 230, 247, 263, 275], "ζ = 1": [37, 41, 44, 46, 51, 60, 86, 87, 99, 100, 102, 102, 105, 113, 117, 126, 129, 142, 193, 195, 204, 209, 218, 222, 248, 265, 275]}, "(0, ζ, 0)": {"ζ = 0": [0, 0, 0, 54, 66, 66, 71, 79, 92, 99, 103, 106, 107, 120, 123, 131, 132, 146, 193, 195, 206, 210, 224, 239, 243, 260, 275], "ζ = 1/2*": [-94, -93, 69, 73, 74, 80, 84, 92, 95, 102, 103, 112, 116, 119, 120, 127, 134, 138, 179, 193, 197, 200, 202, 207, 238, 260, 271], "ζ = 1": [37, 41, 44, 46, 51, 60, 86, 87, 99, 100, 102, 102, 105, 113, 117, 126, 129, 142, 193, 195, 204, 209, 218, 222, 248, 265, 275]}, "(0, 0, ζ)": {"ζ = 0": [0, 0, 0, 54, 66, 66, 71, 79, 92, 99, 103, 106, 107, 120, 123, 131, 132, 146, 193, 195, 206, 210, 224, 239, 243, 260, 275], "ζ = 1/4*": [14, 18, 32, 46, 54, 67, 79, 79, 97, 99, 104, 105, 106, 117, 121, 128, 134, 145, 193, 195, 206, 210, 222, 231, 248, 263, 275], "ζ = 1/2": [28, 30, 34, 39, 56, 61, 74, 82, 101, 102, 103, 106, 108, 116, 120, 127, 131, 145, 194, 195, 206, 210, 220, 224, 249, 265, 273]}}, "density_of_states": {"bin_width_cm-1": 20, "percent_of_modes": [1, 3, 5, 9, 13, 19, 12, 1, 1, 9, 10, 4, 3, 7], "percent_imaginary": 4.1}, "mean_frequency_cm-1": null, "zero_point_energy_meV_per_atom": null, "vibrational_entropy_J_per_K_mol_atoms": null, "isochoric_heat_capacity_J_per_K_mol_atoms": null}, "ground_state": {"method": "r²SCAN+rVV10", "program": "our DFT code", "energy_above_hull_meV_per_atom": 93, "magnetic_order": "ferromagnetic", "kind_of_order_is_decided_in_this_method": false}, "notes_on_the_results": {"notes": ["The imaginary modes weren't calculated again with more k-points, although too few can make one where the bands are steep.", "There are imaginary modes at 2 of the 6 wavevectors that were calculated. The lowest calculated mode is 97i cm⁻¹ at q = (1/2, 1/2, 1/2). It has 54% of its kinetic energy on Te and 46% on V. V moves furthest. So in r²SCAN the crystal would distort at 0 K, but that functional can invent such a mode in a magnetic metal. In our test it gave a stable ferromagnet (hcp Co) a mode of about 250i cm⁻¹ in two codes, where PBEsol has a real one at 266 cm⁻¹.", "The sums over the modes don't count as values, since they need every mode to be real. With every imaginary mode, which is 4.1% of all, taken as a real one of the same size, the sums over the zone give a mean frequency of 136 cm⁻¹, a zero-point energy of 25.2 meV per atom, and at 298 K an entropy of 39.6 and a heat capacity of 23.9 J/(K·mol of atoms). The lowest gap in the spectrum runs from 146 to 179 cm⁻¹.", "The forces are those of its calculated ferromagnetic order at 0 K.", "The remaining notes are on the crystal's structure and ground state.", "The crystal lies 93 meV per atom above another structure of this formula, one built by analogy with a form of MnTe₂, in space group Pa-3.", "The magnetic order is undecided, since the lowest states are too close to rank with confidence."]}, "run_times": {"this_property": ["Our DFT code, r²SCAN+rVV10 single point, 81 runs (spin-polarised): from 23 s (9 atoms, 288 k-points) to 2.9 min (18 atoms, 144 k-points) on 16 vCPUs (AMD EPYC), summing to 2.5 h.", "phonopy, phonon spectrum and thermal properties from given force constants (9 atoms): 2 s on 4 vCPUs (AMD EPYC).", "phonopy, phonon density of states from given force constants (9 atoms): 2 s on 4 vCPUs (AMD EPYC).", "phonopy, phonon dispersion from given force constants (9 atoms): 2 s on 4 vCPUs (AMD EPYC).", "Together these used 40 vCPU-hours."]}}